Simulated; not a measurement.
{"formula": "ThRu4Sb12", "space_group": "Im-3", "property": "relaxed structure and formation energy", "method": {"name": "r²SCAN", "program": "our DFT code", "known_error": "On compounds other than oxides and halides in our tests, it missed measured formation enthalpies by 0.06 eV per atom and volumes by 1.6% on average. Its competing phases and elements may have used any of our builds. Put on one zero, their energies agreed within 0.13 meV per atom in nine of ten, but about one magnetic run in fifty ended in another state."}, "notes": ["A learned potential took the relaxation's first steps, and DFT finished it. No distortion of lower symmetry was looked for, except any that an order of spins or orbitals brings, so the crystal may be unstable against one.", "The values with spin–orbit coupling rest on a further run, with no atom moved. All the others leave it out. In our tests on ThN and ThTe, the coupling raised the formation energy by 0.01 eV per atom in our DFT code, but by 0.06 and 0.03 in VASP.", "The hull is built from a list of measured and predicted phases of these elements, in the same method. Most of those were relaxed by a learned potential and then loosely by DFT, which in a few left the potential's cell as it was.", "In our tests the cohesive energies of 22 transition metals missed by 0.4 eV per atom on average, and a compound carries its elements' errors in proportion.", "In our tests the cohesive energies of Th to Cm missed by up to 1 eV per atom.", "The formation energy is relative to fcc Th, hcp Ru and rhombohedral Sb.", "Our list of phases has no other structure of this formula, so none was compared.", "Thorium has no stable isotope, so this crystal is radioactive."], "caution": "Some of these results are doubtful; see the notes after them.", "structure": {"cell": {"a": 9.317}, "sites": [["Th", "2a", 0, 0, 0], ["Ru", "8c", 0.25, 0.25, 0.25], ["Sb", "24g", 0, 0.1573, 0.339]], "relaxed_in": "r²SCAN", "before_relaxation": {"source": "a calculated one from the Alexandria database", "space_group": "Im-3", "cell": {"a": 9.367}, "sites": [["Th", "2a", 0, 0, 0], ["Ru", "8c", 0.25, 0.25, 0.25], ["Sb", "24g", 0, 0.1578, 0.3384]]}}, "values": {"formation_energy_eV_per_atom": -0.377, "energy_above_hull_meV_per_atom": 0, "cohesive_energy_eV_per_atom": 4.0, "band_gap_eV": 0.43, "gap_is_direct": false, "least_direct_gap_eV": 0.81, "density_g_per_cm3": 8.61, "volume_Å3_per_atom": 23.79, "magnetic_order": "none", "formation_energy_with_spin_orbit_eV_per_atom": -0.37, "band_gap_with_spin_orbit_eV": 0.38, "least_direct_gap_with_spin_orbit_eV": 0.74, "dimensions_of_bonding": 3, "is_polar": false, "nearest_neighbours_Å": {"Ru–Sb": 2.62, "Th–Sb": 3.48}, "neighbours": {"Th": "12 Sb at 3.48 Å [distorted icosahedron]", "Ru": "6 Sb at 2.62 Å [octahedron, angles 85 to 95°]", "Sb": "2 Ru at 2.62 Å (126° apart), 2 Sb at 2.93 and 3.00 Å and 1 Th at 3.48 Å"}, "lowest_mixture_of_other_formulas": [{"formula": "RuSb2", "space_group": "Pnnm", "share_of_atoms": 0.706, "formation_energy_eV_per_atom": -0.286, "structure_is_from": "the Materials Project"}, {"formula": "ThSb2", "space_group": "P4/nmm", "share_of_atoms": 0.176, "formation_energy_eV_per_atom": -0.926, "structure_is_from": "the Materials Project"}, {"formula": "Sb", "share_of_atoms": 0.118}], "energy_above_that_mixture_meV_per_atom": -11}, "notes_on_the_results": {"notes": ["With a gap as narrow as this crystal's, r²SCAN can put the wrong valley lowest, as it does in Ge.", "The relaxed crystal is itself among the listed phases, one built by analogy with a form of CeRu₄Sb₁₂.", "No moments survive from a start with parallel spins.", "The band gap is indirect, from Γ to a point near k = (0.46, 0.04, 0.04). The least direct gap lies at Γ. Here k is in the reciprocal axes of the conventional cell.", "In r²SCAN, a gap as narrow as this crystal's is often half the real one, or less."]}, "run_times": {"relaxation_and_ground_state": ["The learned potential PET-MAD, first guess at the structure, which DFT may not use (17 atoms): 14 s on 4 vCPUs (AMD EPYC).", "Our DFT code, r²SCAN single point, 4 runs (17 atoms): from 8 s (3×3×3 k-mesh) to 23 s (5×5×5 k-mesh) on 4 vCPUs (Intel Xeon), summing to 70 s.", "Our DFT code, r²SCAN relaxation (17 atoms, 4×4×4 k-mesh, 6 steps): 15 s on 16 vCPUs (Intel Xeon).", "Our DFT code, r²SCAN single point with band energies, 2 runs (17 atoms, 4×4×4 k-mesh): 18 s (bands at 19 k-points) and 23 s (bands at 24 k-points) on 4 vCPUs (Intel Xeon).", "Our DFT code, r²SCAN+SOC single point with band energies (17 atoms, 3×3×3 k-mesh, bands at 9 k-points): 18 s on 16 vCPUs (Intel Xeon).", "Together these used 17 vCPU-minutes."]}}